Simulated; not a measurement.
{"formula": "La2NiHfS5", "space_group": "Cmc2_1", "property": "electric field gradients and quadrupole couplings", "method": {"name": "r²SCAN", "program": "our DFT code", "known_error": "In our tests on 74 crystals, 83 quadrupole couplings of various elements lay typically 10% from the measured ones, and within 25% four times in five, though small ones can be far off."}, "notes": ["The gradients are for atoms at rest. Vzz is the tensor's principal value of largest size. A coupling is the size of eQVzz/h, for the isotope's tabulated quadrupole moment Q (Stone, IAEA, INDC(NDS)-0833, 2021). A site's number counts its element's sites in the structure's order.", "Spin–orbit coupling is left out, which can move the gradients at and beside Hf. In our tests it moved some heavy elements' by next to nothing, and Bi's in Bi₂Se₃ by over half.", "The gradient at Ni is less sure than the known error says. In our repeats of gradients over 0.3 × 10²¹ V/m² that passed our other checks, our DFT code's and VASP's sizes differed by over a quarter at 17 of 48 sites of Ni and 12 of 44 of Ir, against 4% of all others."], "caution": "Some of these results are doubtful; see the notes after them.", "values": {"sites": {"La1": {"Vzz_1e21_V_per_m2": 6.43, "asymmetry": 0.55, "Vzz_axis": "at 72° to its shortest bond (to S)", "isotope": "139La", "quadrupole_coupling_size_MHz": 32.0, "highest_NQR_line_MHz": 6.65}, "La2": {"Vzz_1e21_V_per_m2": -4.91, "asymmetry": 0.87, "Vzz_axis": "at 42° to its shortest bond (to S)", "isotope": "139La", "quadrupole_coupling_size_MHz": 24.5, "highest_NQR_line_MHz": 4.81}, "Ni": {"Vzz_1e21_V_per_m2": -3.16, "asymmetry": 0.53, "isotope": "61Ni", "quadrupole_coupling_size_MHz": 12.4, "highest_NQR_line_MHz": 6.46}, "Hf": {"Vzz_1e21_V_per_m2": -16.0, "asymmetry": 0.74, "isotope": "177Hf", "quadrupole_coupling_size_MHz": 1301, "highest_NQR_line_MHz": 262}, "S1": {"Vzz_1e21_V_per_m2": -4.12, "asymmetry": 0.13, "isotope": "33S", "quadrupole_coupling_size_MHz": 6.92, "highest_NQR_line_MHz": 3.47}, "S2": {"Vzz_1e21_V_per_m2": -2.2, "asymmetry": 0.77, "isotope": "33S", "quadrupole_coupling_size_MHz": 3.69, "highest_NQR_line_MHz": 2.02}, "S3": {"Vzz_1e21_V_per_m2": -4.08, "asymmetry": 0.44, "isotope": "33S", "quadrupole_coupling_size_MHz": 6.85, "highest_NQR_line_MHz": 3.54}, "S4": {"Vzz_1e21_V_per_m2": 1.16, "asymmetry": 0.39, "isotope": "33S", "quadrupole_coupling_size_MHz": 1.95, "highest_NQR_line_MHz": 1.0}, "S5": {"Vzz_1e21_V_per_m2": 2.39, "asymmetry": 0.63, "isotope": "33S", "quadrupole_coupling_size_MHz": 4.02, "highest_NQR_line_MHz": 2.14}}}, "structure": {"cell": {"a": 3.837, "b": 16.47, "c": 11.757}, "sites": [["La", "4a", 0, 0.1182, 0], ["La", "4a", 0, 0.1187, 0.3618], ["Ni", "4a", 0, 0.4315, 0.0963], ["Hf", "4a", 0, 0.1785, 0.6814], ["S", "4a", 0, 0.0309, 0.6911], ["S", "4a", 0, 0.3052, 0.0332], ["S", "4a", 0, 0.3026, 0.3346], ["S", "4a", 0, 0.3409, 0.6813], ["S", "4a", 0, 0.5001, 0.9326]], "relaxed_in": "r²SCAN", "starting_structure": "a calculated one from the Alexandria database"}, "ground_state": {"method": "r²SCAN", "program": "our DFT code", "energy_above_hull_meV_per_atom": 50, "magnetic_order": "none"}, "notes_on_the_results": {"notes": ["At Ni, Hf, S1, S2, S3, S4 and S5, a coarser mesh of k-points may change the gradient by up to a quarter, or by 0.04 × 10²¹ V/m² where it is small.", "Where the asymmetry is near 1, Vzz's sign and axis say little.", "The remaining notes are on the crystal's structure and ground state.", "The ground state's bands, in r²SCAN, touch or overlap only slightly, and that functional can close a real gap."]}, "run_times": {"this_property": ["Our DFT code, r²SCAN single point with electric field gradients, 2 runs (18 atoms): 32 s (240 k-points) and 74 s (640 k-points) on 16 vCPUs (AMD EPYC)."]}}